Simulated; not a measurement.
{"formula": "Ca3BN3", "space_group": "P4/mmm", "property": "point defect", "of": {"defect": "B on N's site", "site": ["N", "2g", 0, 0, 0.334]}, "method": {"name": "HSE06 supercell at one k-point, with the atoms held where r²SCAN left them after a search in PBEsol, and corrected for its size", "program": "VASP 6.6.1, with our DFT code for the band gap and the permittivities, and pydefect 0.10.1 for the correction", "known_error": "This sort of defect wasn't checked systematically, but donors' levels deeper than 0.1 eV were 0.3 eV from measured ones on average, and anion vacancies' 0.5 eV; it binds localised holes less deeply than our study in r²SCAN, by up to 2 eV in the widest gaps."}, "notes": ["Only the nearest neighbours are listed, so longer bonds may be left out."], "structure": {"cell": {"a": 3.548, "c": 8.108}, "sites": [["Ca", "1a", 0, 0, 0], ["Ca", "2h", 0.5, 0.5, 0.2771], ["B", "1b", 0, 0, 0.5], ["N", "1c", 0.5, 0.5, 0], ["N", "2g", 0, 0, 0.334]], "relaxed_in": "r²SCAN", "starting_structure": "a measured one from the Crystallography Open Database"}, "values": {"host_band_gap_eV": 1.33, "stable_charges": [0, -1, -2], "further_charges_may_be_stable": true, "transition_levels": [{"charges": "0/-1", "above_valence_band_eV": null, "below_conduction_band_eV": null}, {"charges": "-1/-2", "above_valence_band_eV": 0.68, "below_conduction_band_eV": 0.64}]}, "ground_state": {"method": "r²SCAN", "program": "our DFT code", "energy_above_hull_meV_per_atom": 0, "magnetic_order": "none"}, "notes_on_the_results": {"notes": ["Charges from 0 to −2 were calculated, in a supercell of 56 atoms whose images lie 10.0 Å apart. There, at one mean-value k-point, away from Γ, VASP relaxed eight defect structures with PBEsol, and then, with r²SCAN, the best at each charge that the defect held. A relaxation stops, often at its first step in the second functional, once it is predicted to gain under 4 meV more in the first or 8 meV in the second, and that gain is counted. One that runs out of steps may have up to 50 meV left. The size correction (after Kumagai and Oba) uses a static permittivity of 14.7 to 16.2 by axis. Of two sites it is on the one that is lowest at a charge of −2, by 2.11 eV in PBEsol. Its other charges were started only there, and on another site its levels may differ.", "VASP then ran HSE06 on three of the defect's structures and on the perfect cell, with the atoms held. Those are the states that were stable in r²SCAN or might become so, and the hybrid hasn't tested any other charge. The valence-band top is the perfect cell's highest level, moved by r²SCAN's step from its k-point to the true top, and the gap of 1.3 eV is HSE06's by our DFT code.", "As the Fermi level rises through the gap, the defect's charge goes from 0 to −1, then −2. (0/−1) isn't settled: at a charge of 0, a further hole may well be held like the one before it, but this method can't show by how much. (−1/−2) lies 0.68 eV above the valence-band top and 0.64 eV below the conduction-band bottom. It isn't known whether the defect can turn positive.", "Counting from the valence-band top, the study from r²SCAN's energies, in the same gap, has (0/−1) not settled; (−1/−2) at 0.73 eV. That study's energy at a charge of −1 isn't plain r²SCAN's, whose self-interaction tends to spread a carrier. The trapped hole's energy is taken from its orbital, as calculated in the same structure without that carrier.", "At a charge of −2, it has 1 B at 1.52 Å, where N had 1 B at 1.35 Å. At a charge of −1, with one unpaired electron and 67% of the atoms' spin on one B and one N, it has 1 B at 1.54 Å, where N had 1 B at 1.35 Å.", "With self-interaction taken out, the study in r²SCAN traps a hole 0.73 eV from the valence-band top, at a charge of −1. Methods can differ by half an eV or more on such a carrier, even on one structure.", "The remaining notes are on the crystal's structure and ground state.", "At its size, the gap in r²SCAN is typically 20 to 40% too narrow, by our tests, and can be under half the real one."]}, "run_times": {"this_property": ["Our DFT code, r²SCAN single point (7 atoms, 100 k-points): 6 s on 4 vCPUs (AMD EPYC).", "Our DFT code, HSE06 single point (7 atoms, 144 k-points): 15 s on 16 vCPUs (AMD EPYC).", "Our DFT code, r²SCAN single point with band energies (7 atoms, 216 k-points, bands at 4 k-points): 6 s on 4 vCPUs (AMD EPYC).", "Our DFT code, r²SCAN DFPT Γ-point phonons, permittivity and Born charges with their ground state (7 atoms, 216 k-points, further k-points of its own for the field's response): 26 s on 16 vCPUs (AMD EPYC).", "pydefect, finite-size charge corrections, 14 runs: 2 to 4 s each on 4 vCPUs (AMD EPYC), summing to 42 s.", "Its runs, timed or not, include those on the perfect crystal, and the semilocal search for the defect's structures."]}}